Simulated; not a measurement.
{"step": "the O vacancy + H₂ → 2 H on its cations", "site": "a vacancy of O", "place": "0.5 Å into the amorphous In₃GaZn₂O₈ from interface 1, amorphous In₃GaZn₂O₈ under amorphous HfO₂", "stack": "amorphous HfO₂ on amorphous In₃GaZn₂O₈", "series": ["the reactions of one O vacancy (at O257, a vacancy of O) in a stack of amorphous HfO₂ on amorphous In₃GaZn₂O₈, by the reagent", "the step the O vacancy + H₂ → 2 H on its cations, at the O vacancy of amorphous In₃GaZn₂O₈ in a stack of amorphous HfO₂ on amorphous In₃GaZn₂O₈, by its depth at interface 1, amorphous In₃GaZn₂O₈ under amorphous HfO₂", "the O vacancy + H₂ → 2 H on its cations, at the vacancy that O257 leaves in a stack of amorphous HfO₂ on amorphous InGa₃Zn₂O₈, and in stacks made from the same glass, by the channel's share of In among In and Ga"], "model": "The clean cell has 260 atoms and is 11.0 × 11.0 Å in the plane. It repeats 14 Å of amorphous In₃GaZn₂O₈ and 12 Å of amorphous HfO₂, with no vacuum. The periodic stack has 14 Å of amorphous In₃GaZn₂O₈ and 12 Å of amorphous HfO₂, with two abrupt interfaces and no hydrogen. Both glasses were melted and quenched together, with walls to keep their cations from mixing, on the learned potential NEP89, and then annealed on the learned potential PET-MAD, while a restraint kept the layers from polarising along the normal. This one was chosen from 8 that r²SCAN relaxed, by their energies, gaps, built-in fields and odd coordinations. It was quenched as InGaZnO₄, and In then replaced half of the Ga, evenly in depth and on the sites with more neighbours. r²SCAN aged it by keeping whichever of 812 local disturbances lowered it, and relaxed its atoms and its period at a fixed area. The glass rearranged on that replacement, with atoms moving by up to 2.3 Å, so a site may have other neighbours than in the InGaZnO₄ stack. The disorder of so small a cell leaves a built-in field of about 0.4 V/nm in the amorphous In₃GaZn₂O₈, in r²SCAN. It is one model of many possible local structures.", "method": "Plane-wave PAW DFT in our DFT code, with waves that fade out about a cutoff of 510 eV and end at 561, the one k-point (¼, ¼, ¼) and 0.01 eV of Gaussian smearing. A model of springs sketched routes for this step, with its possible partners and the sides from which they meet. A learned potential followed those, and proposed 3 routes. The meta-GGA r²SCAN took a single point at each one's top, and relaxed the ends of the lowest 2, with all atoms free in a fixed lattice. It ran a climbing-image nudged elastic band of five inner images on 1 of them. The screened hybrid HSE06 then relaxed that route's ends and band again. The values in the double range-separated hybrid HISS are single points on HSE06's structures. The values in r²SCAN+rVV10 and the GGA RPBE are single points on r²SCAN's structures. The periodic images of each stage's fitted dipole are removed by this study's own model of layered dielectrics. Every functional's start, top and end were solved with a search for lower electronic states. This is one step at one site of one model, and another mechanism can be lower. The energies have no vibrations, tunnelling or temperature.", "known_errors": "Against 10 measured activation energies of H₂'s reaction with dangling bonds and of the H's loss, with zero-point terms, HSE06 was 0.35 eV off on average (16% of their size). That missed our marks, but beat predicting no change between like cases. The others' mean misses were: HISS 0.36 eV (17%), r²SCAN 0.39 eV (18%). At the Si and Ge of a channel, its barriers counted from H₂ in the gas were on average 0.33 eV too low (21%), and its energies to free an H atom 0.48 eV too high (18%). Some of the measured barriers count from H₂ dissolved in the oxide, which could move that first error by 0.1 eV (6%) either way. Those are all in Si, SiGe, SiC or SiO₂, and no other material's, passivant's or step's energy was checked. In 162 cases drawn at random, a wider search from another seed found a top over 0.1 eV lower in r²SCAN for 11, by up to 1.05 eV (65% of its barrier). In 124 cases, VASP's r²SCAN barrier on the same structures differed by 0.01 eV on average (0.9%). A site alone was relaxed once from the clean stack's structure, with no search for lower forms. ", "conventions": "The reaction energy is the end's less the start's. Each is this route's own local minimum, with the reactants or the products side by side, and their lowest form can lie well under it. Atoms keep their numbers in the clean stack, but for added ones and the site's own H, which follow those, and z runs across the layers. Each near atom is given in one periodic image, so a bond may cross the cell's edge. An IAO charge is an atom's charge in our DFT code's intrinsic atomic orbitals.", "bonds_in_HSE06": {"broken": ["Ga11–Zn51", "Zn51–O95", "H261–H262"], "formed": ["Ga11–H262", "Zn51–H261", "Zn51–H262", "Hf174–H262"]}, "barrier_eV": {"HSE06": 1.01, "HISS": 1.06, "r²SCAN": 1.01, "r²SCAN+rVV10": 1.01, "RPBE": 1.1}, "reverse_barrier_eV": {"HSE06": 1.01, "HISS": 1.22, "r²SCAN": 0.96, "r²SCAN+rVV10": 0.94, "RPBE": 0.78}, "reaction_energy_eV": {"HSE06": 0.0, "HISS": -0.16, "r²SCAN": 0.05, "r²SCAN+rVV10": 0.07, "RPBE": 0.33}, "eV over the neutral site alone and H₂ in the gas": {"start": {"HSE06": 0.44, "HISS": 0.4, "r²SCAN": 0.33, "r²SCAN+rVV10": 0.2, "RPBE": 0.78}, "top": {"HSE06": 1.46, "HISS": 1.46, "r²SCAN": 1.34, "r²SCAN+rVV10": 1.21, "RPBE": 1.88}, "end": {"HSE06": 0.44, "HISS": 0.24, "r²SCAN": 0.38, "r²SCAN+rVV10": 0.27, "RPBE": 1.1}}, "agreement_of_the_functionals": {"spread_of_the_barrier": "0.09 eV, or 9% of HSE06's barrier", "all_give_the_reaction_energy_one_sign": false}, "paths": {"HSE06": {"distance_along_it_angstrom": [0.0, 0.75, 1.39, 2.04, 2.83, 3.67, 4.47], "uncorrected_energy_eV": [0.0, 0.08, 0.09, 0.33, 1.01, 0.26, 0.01], "lengths_angstrom": {"Ga11–Zn51": [2.48, 2.49, 2.49, 2.55, 2.78, 3.1, 3.34], "Ga11–H261": [3.66, 3.72, 3.56, 3.27, 3.11, 3.53, 3.68], "Ga11–H262": [3.63, 3.13, 3.02, 2.56, 1.97, 1.63, 1.63], "Zn51–O95": [2.08, 2.07, 2.07, 2.04, 2.03, 2.17, 2.94], "Zn51–H261": [2.48, 2.48, 2.34, 2.29, 2.25, 2.04, 1.62], "Zn51–H262": [2.27, 2.24, 2.29, 2.12, 1.81, 1.77, 1.83], "Hf174–H261": [2.95, 3.27, 3.55, 3.27, 3.03, 3.12, 3.08], "Hf174–H262": [3.49, 3.1, 2.84, 2.73, 2.52, 2.36, 2.34], "H261–H262": [0.76, 0.76, 0.76, 0.77, 1.17, 2.03, 2.35]}}, "r²SCAN": {"distance_along_it_angstrom": [0.0, 0.65, 1.32, 2.11, 2.76, 3.65, 4.4], "uncorrected_energy_eV": [0.0, 0.07, 0.1, 0.46, 1.01, 0.27, 0.05], "lengths_angstrom": {"Ga11–Zn51": [2.45, 2.46, 2.46, 2.55, 2.76, 3.11, 3.32], "Ga11–H261": [3.66, 3.68, 3.58, 3.21, 3.12, 3.56, 3.7], "Ga11–H262": [3.61, 3.16, 2.99, 2.43, 1.95, 1.62, 1.63], "Zn51–O95": [2.07, 2.07, 2.06, 2.02, 2.02, 2.19, 2.9], "Zn51–H261": [2.5, 2.49, 2.36, 2.3, 2.25, 1.96, 1.61], "Zn51–H262": [2.28, 2.24, 2.28, 2.01, 1.78, 1.76, 1.81], "Hf174–H261": [2.95, 3.18, 3.52, 3.14, 3.0, 3.11, 3.07], "Hf174–H262": [3.48, 3.17, 2.85, 2.68, 2.5, 2.34, 2.38], "H261–H262": [0.76, 0.76, 0.76, 0.78, 1.2, 2.07, 2.37]}}}, "hydrogen's_vibrations_in_r²SCAN": {"moving_atoms_with_all_others_held": ["H261", "H262"], "harmonic_modes_per_cm": {"start": [397, 520, 548, 820, 1056, 4058], "top": ["1058i", 617, 821, 1024, 1272, 1369], "end": [503, 619, 725, 834, 1770, 1983], "H₂ in the gas": [4437]}, "zero_point_energy_to_add_eV": {"barrier": {"H": -0.142, "D": -0.101}, "top_over_H₂_in_the_gas": {"H": 0.04, "D": 0.03}, "reverse_barrier": {"H": -0.083, "D": -0.058}, "reaction_energy": {"H": -0.06, "D": -0.042}}}, "rates": {"about": "Estimates as (kT/h) exp(−barrier/kT), with any zero-point term above, and with no entropy or tunnelling. They are for atoms that already lie as at that end, so the supply of a reactant isn't in them. A barrier under 0.15 eV has none, nor has a path with no top between its ends, or an end that is held or that lies over a dip. The isotope ratio is from the harmonic partition functions of the modes above. An error of 0.1 eV is a factor of 18 at 125 °C, and of 6 at 400 °C.", "forward at 125 °C": {"log10_per_second": {"HSE06": 1.9, "HISS": 1.3, "r²SCAN": 1.9, "r²SCAN+rVV10": 1.9, "RPBE": 0.8}, "spread_in_decades": 1.1, "rate_over_that_with_D_for_every_moving_H": 4.5}, "forward at 400 °C": {"log10_per_second": {"HSE06": 6.6, "HISS": 6.3, "r²SCAN": 6.6, "r²SCAN+rVV10": 6.6, "RPBE": 6.0}, "spread_in_decades": 0.6, "rate_over_that_with_D_for_every_moving_H": 2.7}, "reverse at 125 °C": {"log10_per_second": {"HSE06": 1.2, "HISS": -1.5, "r²SCAN": 1.8, "r²SCAN+rVV10": 2.1, "RPBE": 4.1}, "spread_in_decades": 5.6, "rate_over_that_with_D_for_every_moving_H": 2.3}, "reverse at 400 °C": {"log10_per_second": {"HSE06": 6.2, "HISS": 4.6, "r²SCAN": 6.6, "r²SCAN+rVV10": 6.7, "RPBE": 7.9}, "spread_in_decades": 3.3, "rate_over_that_with_D_for_every_moving_H": 1.8}}, "electrons_in_HSE06": {"gap of amorphous In₃GaZn₂O₈, eV": 2.26, "start": {"iao_charges": {"H261": 0.03, "H262": 0.03, "Ga11": 0.28, "Zn51": 1.37, "Hf174": 1.47}, "localised orbitals over the valence edge of amorphous In₃GaZn₂O₈": [{"eV": 0.51, "spin": "both", "filling": 1.0, "largest_shares": {"Ga11": 0.27, "Zn51": 0.2, "O78": 0.07, "O130": 0.07}}]}, "top": {"iao_charges": {"H261": -0.28, "H262": -0.07, "Ga11": 0.58, "Zn51": 1.5, "Hf174": 1.49}, "localised orbitals over the valence edge of amorphous In₃GaZn₂O₈": [{"eV": 0.77, "spin": "both", "filling": 1.0, "largest_shares": {"H261": 0.32, "Ga11": 0.12, "H262": 0.12, "Zn51": 0.05}}]}, "end": {"iao_charges": {"H261": -0.47, "H262": -0.3, "Ga11": 0.89, "Zn51": 1.49, "Hf174": 1.5}}}, "ends_in_HSE06": {"start": [{"atom": "H261", "bonds_angstrom": {"H262": 0.763, "Hf161": 2.215}, "bond_angles_degrees": [84.9]}, {"atom": "H262", "bonds_angstrom": {"H261": 0.763}}, {"atom": "Ga11", "bonds_angstrom": {"O78": 1.854, "O191": 1.914, "O130": 1.981, "Zn51": 2.477}, "bond_angles_degrees": [99.9, 100.7, 102.7, 106.0, 118.1, 126.2]}, {"atom": "Zn51", "bonds_angstrom": {"O113": 1.995, "O114": 2.028, "O95": 2.082, "Ga11": 2.477}, "bond_angles_degrees": [80.3, 94.9, 105.5, 118.9, 122.9, 125.8]}, {"atom": "Hf174", "bonds_angstrom": {"O201": 1.928, "O117": 2.012, "O130": 2.081, "O210": 2.128, "O137": 2.136}}], "end": [{"atom": "H261", "bonds_angstrom": {"Zn51": 1.619, "Hf161": 1.946}, "bond_angles_degrees": [172.1]}, {"atom": "H262", "bonds_angstrom": {"Ga11": 1.635, "Zn51": 1.833, "Hf174": 2.341}, "bond_angles_degrees": [94.3, 112.9, 149.2]}, {"atom": "Ga11", "bonds_angstrom": {"H262": 1.635, "O78": 1.798, "O191": 1.836, "O130": 1.864}, "bond_angles_degrees": [95.8, 109.3, 110.7, 112.3, 113.0, 114.2]}, {"atom": "Zn51", "bonds_angstrom": {"H261": 1.619, "H262": 1.833, "O114": 1.882, "O113": 1.902}, "bond_angles_degrees": [85.5, 93.8, 95.1, 120.8, 124.8, 132.2]}, {"atom": "Hf174", "bonds_angstrom": {"O201": 1.918, "O117": 2.022, "O137": 2.101, "O210": 2.103, "O130": 2.124, "H262": 2.341}}]}, "near_atoms_in_HSE06_angstrom": {"start": {"H262": [1.16, -1.28, -0.06], "H261": [1.1, -1.18, 0.7], "Zn51": [1.27, 0.91, -0.63], "Ga11": [-1.11, 1.53, -0.38], "Hf174": [-0.76, 0.49, 2.25], "O210": [-1.27, -1.44, 1.51], "O78": [-2.37, 0.63, -1.39], "O114": [1.98, -0.62, -1.76], "Hf161": [-0.12, -3.03, 0.66], "O113": [2.63, 1.18, 0.81], "O137": [0.98, -0.64, 2.76], "O130": [-2.07, 1.83, 1.33], "O104": [-1.07, -2.54, -1.33], "O95": [1.52, 1.9, -2.45], "O117": [0.46, 2.0, 2.8], "O191": [-1.08, 3.33, -1.05], "O72": [1.59, -3.12, 1.89], "Hf178": [2.73, 0.45, 2.85], "O213": [1.57, -3.7, -0.54], "In33": [2.02, -2.78, -2.3], "O201": [-1.82, 0.02, 3.79], "Zn60": [3.29, -2.74, 1.17], "O242": [3.91, -0.99, 2.1], "Hf173": [-2.17, -2.21, 3.27], "In23": [4.1, -0.34, -1.92], "Zn41": [-0.64, 4.61, 0.38], "O259": [4.3, -1.91, -0.38], "In2": [-4.38, 1.34, -1.38], "O195": [-3.92, 3.19, -0.38], "In5": [-2.71, 3.74, -2.39]}, "top, those over 0.1 Å from the start": {"H262": [0.0, 0.0, 0.0], "H261": [0.47, -1.07, 0.06], "Zn51": [1.47, 0.81, -0.68], "O210": [-1.37, -1.41, 1.6], "O114": [2.05, -0.65, -1.85], "Hf161": [-0.08, -2.9, 0.64], "O191": [-1.0, 3.28, -1.0], "O72": [1.59, -2.99, 1.86], "O201": [-1.91, 0.07, 3.86], "Zn60": [3.26, -2.65, 1.08], "In23": [4.15, -0.36, -2.0]}, "end, those over 0.1 Å from the start": {"H262": [-0.02, 1.01, 0.16], "H261": [0.74, -1.21, 0.23], "Zn51": [1.51, 0.11, -0.3], "Ga11": [-1.43, 1.72, -0.29], "O114": [2.08, -0.66, -1.92], "Hf161": [-0.08, -2.92, 0.65], "O137": [0.93, -0.61, 2.85], "O130": [-2.12, 1.87, 1.43], "O95": [1.52, 1.88, -2.65], "In23": [4.17, -0.36, -2.06], "Zn41": [-0.62, 4.71, 0.37]}}, "run_times": ["r²SCAN relaxation in our DFT code (260 atoms): 135 s on 16 vCPUs (AMD EPYC).", "r²SCAN single point with a search for lower states in our DFT code, 5 runs (259 to 261 atoms): 209 to 328 s each on 32 vCPUs (AMD EPYC).", "sketches of the reaction's routes from a model of springs: 3 s on 2 vCPUs (AMD EPYC).", "searches for saddles and their ends with a learned potential, and not DFT (261 atoms): 70 s on one shared H100.", "r²SCAN single point in our DFT code, 3 runs (261 atoms): 56 to 71 s each on 16 vCPUs (AMD EPYC).", "r²SCAN relaxation of a reaction's end in our DFT code, 5 runs (259 to 261 atoms): 203 to 371 s each on 16 vCPUs (AMD EPYC).", "r²SCAN elastic band in our DFT code (261 atoms): 1,051 s on 32 vCPUs (AMD EPYC).", "HSE06 relaxation in our DFT code (260 atoms): 35 s on one H200.", "HSE06 single point with a search for lower states in our DFT code (260 atoms): 1,199 s on 32 vCPUs (AMD EPYC).", "HSE06 relaxation of a reaction's end in our DFT code, 2 runs (259 to 261 atoms): 22 to 30 s each on one H200.", "HSE06 relaxation of a reaction's end in our DFT code (261 atoms): 21 s on one H100.", "HSE06 elastic band in our DFT code (261 atoms): 149 s on one H200.", "HSE06 single point with a search for lower states in our DFT code (261 atoms): 60 s on one H200.", "HSE06 single point with a search for lower states in our DFT code, 3 runs (259 to 261 atoms): 63 to 69 s each on one H100.", "HISS single point with a search for lower states in our DFT code, 4 runs (259 to 261 atoms): 84 to 92 s each on one H100.", "HISS single point with a search for lower states in our DFT code (260 atoms): 1,479 s on 32 vCPUs (AMD EPYC).", "RPBE single point with a search for lower states in our DFT code, 5 runs (259 to 261 atoms): 127 to 174 s each on 32 vCPUs (AMD EPYC, Intel Xeon).", "r²SCAN+rVV10 single point with a search for lower states in our DFT code, 5 runs (259 to 261 atoms): 152 to 181 s each on 32 vCPUs (AMD EPYC).", "r²SCAN displacements of hydrogen in our DFT code, 3 runs (261 atoms): 660 to 766 s each on 16 vCPUs (AMD EPYC)."]}